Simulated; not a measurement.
{"formula": "Cu3VTe2Se2", "space_group": "Cmm2", "property": "band gap", "method": {"name": "HSE06, without phonons or spin–orbit coupling, but for the values that name the coupling", "program": "dft", "known_error": "In our tests on nine compounds of Cu with an early transition metal, HSE06 was usually too wide, by 0.3 eV on average, and in two such oxides of Ag it was within 0.25."}, "notes": ["The change that spin–orbit coupling makes to the gap is from HSE06 made self-consistent with it.", "Coordinates of k are in the reciprocal axes of the conventional cell."], "structure": {"cell": {"a": 8.005, "b": 8.27, "c": 5.734}, "sites": [["Cu", "2a", 0, 0, 0], ["Cu", "4c", 0.25, 0.25, 0.4843], ["V", "2a", 0, 0, 0.4897], ["Te", "4d", 0.2613, 0, 0.7469], ["Se", "4e", 0, 0.2317, 0.2541]], "relaxed_in": "r²SCAN", "starting_structure": "a calculated one from the Materials Project"}, "values": {"band_gap_eV": 1.25, "gap_type": "indirect", "valence_top_at": "zone-boundary point k = (0, 1, 0.5)", "conduction_bottom_at": "zone-boundary point k = (0.5, 0.5, 0.5)", "least_direct_gap_eV": 1.56, "least_direct_gap_at": "zone-boundary point k = (0, 1, 0)", "band_gap_with_spin_orbit_eV": 1.18, "least_direct_gap_with_spin_orbit_eV": 1.56}, "ground_state": {"method": "r²SCAN", "program": "dft", "energy_above_hull_meV_per_atom": 2, "band_gap_eV": 0.7, "band_gap_with_spin_orbit_eV": 0.65, "magnetic_order": "none"}, "run_times": {"this_property": ["HSE06 single point with band energies, 2 runs (8 atoms): 23 s (3×3×3 k-mesh, bands at 4 k-points) and 46 s (108 k-points, bands at 7 k-points) on 16 vCPUs (AMD EPYC).", "HSE06+SOC single point with band energies (8 atoms, 3×3×3 k-mesh, bands at 4 k-points): 2.1 min on 16 vCPUs (AMD EPYC).", "Together these used 52 vCPU-minutes."]}}